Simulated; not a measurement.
{"material": "ZrNi on AlGaN₂(10-10)", "family": "contacts to nitride semiconductors", "design": {"semiconductor": "AlGaN2", "face": "(10-10)", "contact": "ZrNi"}, "name": "ZrNi on AlGaN₂(10-10)", "semiconductor": "AlGaN2", "semiconductor_face": "(10-10)", "contact": "ZrNi", "contact_structure": "relaxed from COD 2310219", "contact_space_group": "Cmcm", "spin": "none, so any magnetic order is left out", "terminating_element": null, "segregated_element": null, "method": "Periodic cells of alternating semiconductor and contact, each with two interfaces and its own orientation of the contact, which takes the strain. The learned potential PET-MAD chose each cell's endings and arrangement. Our DFT code then relaxed all but the semiconductor's middle in r²SCAN (PAW, 480 eV). A barrier joins r²SCAN's Fermi level to the bulk's HSE06 band edges through the electrostatic potential in that middle, with spin–orbit coupling in the valence edge. It is the named face's, and the interface energy is the mean of that face's and the opposite one's. The interface energy is against the bulk semiconductor and the strained contact, whose strain energy is the learned potential's, at the chemical potentials given, which are in the middle of any range that is left free, and against the pure element for any added atoms. That with no reservoir has each cell at the potentials that favour it least, of those that the two crystals allow with the difference between the two mixed elements held as given. A relaxation has settled once its forces are under 0.12 eV/Å and the next step promises under 0.03 eV, or once they are under 0.35 eV/Å and two steps have gained under 0.03 eV.", "check_against_measurements": {"summary": "This method failed its comparison with measurements on such contacts. Against published electron barriers of 13 contacts on GaN and AlN, it was 1.16 eV off (root mean square), though studies of n-type and p-type layers differ by more than that among themselves. Within one study, the difference between two contacts was 1.00 eV off, which is worse than the 0.42 eV of predicting none. AlGaN₂, BN, most compounds and interface energies are unchecked. That comparison came before the search was made to favour stoichiometric faces, and a rerun of most of its cases was still worse than predicting none. The calculated gaps of GaN and AlN are 3.15 and 5.61 eV, against a measured 3.43 (Liu et al., MRS Proceedings) and 6.02 (Physical Review B 82, 075208, 2010). So these values are this method's, and aren't known to be a real contact's.", "properties": {}}, "notes": ["this face is nonpolar, but the ordered crystal's two sides differ, so the barrier is one side's, and is rough, as the potential's slope in the semiconductor's middle is followed in a straight line to the face", "every interface is clean and at 0 K; the search lets the outer 3 to 4 Å of each crystal mix, which for a reactive metal can take up most or all of the contact, as that may be only 11 Å thick", "the search is short and can miss the lowest arrangement, and the barriers have no image lowering or band bending", "the k-mesh is shifted to leave out the zone's centre, so states at a band's very edge aren't sampled; a negative barrier means that the Fermi level lies in the band, and its size is rough", "VASP supplied the band edges' small steps from the k-mesh to the true extrema, and the spin–orbit shift", "the two mixed elements' chemical potentials differ as the energies of formation of AlN and GaN do, or as nearly as the contact allows", "in choosing the cells, any more or less N than a stoichiometric face has was priced at whichever end of the semiconductor's range of chemical potentials favours it least", "AlGaN₂ is an ordered crystal, which stands for the alloy with equal parts"], "caution": "Some of these results are doubtful; see the notes after them.", "electron_barrier_eV": 1.48, "hole_barrier_eV": 2.71, "hse06_band_gap_eV": 4.18, "interface_energy_J_per_m2": -0.14, "interface_energy_with_no_reservoir_J_per_m2": 0.39, "values_are": "means over the cells", "cells_without_a_result": 0, "barrier_standard_error_eV": 0.27, "barrier_standard_error_is": "from the 0.27 eV by which such a contact's cells usually scatter", "chemical_potentials_against_the_elements_eV": {"Al": -2.6, "Ga": -0.65, "N": -0.65, "Zr": -0.46, "Ni": -0.46}, "cells": [{"contact_face": "(110)", "contact_strains_percent": [3.9, -3.3], "area_angstrom2": 64.1, "formula": "Al33Ga36N72Ni24Zr29", "electron_barrier_eV": 1.48, "hole_barrier_eV": 2.71, "interface_energy_J_per_m2": -0.14, "rough_electron_barrier_at_the_opposite_face_eV": 0.99, "k_mesh": [6, 2, 1], "largest_force_eV_per_angstrom": 0.07, "relaxation_settled": true, "thickest_mixed_layer_angstrom": 2.0, "contact_atoms": 53, "contact_atoms_over_3.6_angstrom_from_the_semiconductors": 29, "structure_from_the_learned_potential": {"lattice_angstrom": [[0.0, 5.098, 0.0], [-12.582, 0.0, 0.0], [3.572, -0.919, 38.337]], "species": ["Zr", "Zr", "Zr", "Ni", "Ni", "Ni", "Ni", "Ni", "Ni", "Zr", "Ga", "Zr", "Zr", "Zr", "Zr", "N", "N", "N", "Zr", "N", "Al", "N", "Ga", "Ga", "N", "Ga", "N", "Ga", "N", "Al", "N", "N", "N", "Al", "Al", "N", "Al", "N", "N", "N", "Ga", "N", "Ga", "Ga", "Ga", "Al", "N", "Al", "N", "Al", "N", "Al", "N", "Ga", "N", "Ga", "N", "Ga", "N", "Ga", "N", "Al", "N", "Al", "N", "Al", "N", "Al", "N", "Ga", "N", "Ga", "N", "Ga", "N", "Ga", "N", "Al", "N", "Al", "N", "Al", "N", "Al", "N", "Ga", "N", "Ga", "N", "Ga", "N", "Ga", "N", "Al", "N", "Al", "N", "Al", "N", "Al", "N", "Ga", "N", "Ga", "N", "Ga", "N", "Ga", "N", "Al", "N", "Al", "N", "Al", "N", "Al", "N", "Ga", "N", "Ga", "N", "Ga", "N", "Ga", "N", "Al", "Al", "Al", "Al", "N", "N", "N", "N", "N", "N", "N", "N", "Ga", "Ga", "Ga", "Ga", "Al", "Al", "Al", "Al", "N", "N", "N", "N", "N", "N", "Ga", "Ga", "N", "N", "Zr", "Zr", "Zr", "Ga", "Zr", "Zr", "Ni", "Ni", "Ni", "Ni", "Ni", "Ni", "Zr", "Zr", "Zr", "Zr", "Zr", "Zr", "Ni", "Ni", "Ni", "Ni", "Ni", "Ni", "Zr", "Zr", "Zr", "Zr", "Zr", "Zr", "Ni", "Ni", "Ni", "Ni", "Ni", "Ni", "Zr", "Zr", "Zr"], "cartesian_positions_angstrom": [[-7.743, 4.265, -15.856], [-3.533, 4.275, -15.561], [-12.005, 4.275, -15.498], [-7.743, 1.816, -15.341], [-3.552, 1.686, -14.645], [-11.94, 1.636, -14.544], [-1.498, 0.193, -14.089], [-5.411, 0.252, -13.984], [-9.912, 0.139, -14.173], [-9.668, 2.697, -13.55], [-7.654, 0.5, -13.473], [-5.84, 2.859, -13.431], [-1.56, 2.754, -13.32], [-3.3, 0.101, -11.95], [-0.028, 0.118, -11.852], [-3.113, 3.079, -11.599], [-0.094, 3.096, -11.551], [-9.444, 3.019, -11.413], [-9.372, 5.149, -11.43], [-6.244, 3.2, -11.354], [-6.251, 5.104, -11.34], [-1.619, 0.59, -10.519], [-11.109, 2.583, -10.48], [-4.662, 2.556, -10.453], [-4.723, 0.603, -10.421], [-1.619, 2.551, -10.414], [-11.084, 0.619, -10.41], [-7.79, 2.536, -10.428], [-7.729, 0.592, -10.289], [-1.588, 5.11, -8.672], [-1.584, 3.216, -8.655], [-11.032, 3.213, -8.678], [-4.696, 3.209, -8.66], [-4.703, 5.103, -8.61], [-11.041, 5.106, -8.592], [-7.861, 3.201, -8.633], [-7.83, 5.085, -8.516], [-3.133, 0.582, -7.734], [-0.028, 0.584, -7.733], [-9.451, 0.572, -7.719], [-9.447, 2.538, -7.727], [-6.257, 0.576, -7.68], [-0.011, 2.543, -7.715], [-6.273, 2.535, -7.71], [-3.147, 2.54, -7.703], [-6.281, 0.004, -5.867], [-6.288, 3.211, -5.915], [-3.142, 0.011, -5.893], [-3.144, 3.214, -5.917], [-12.588, 0.011, -5.891], [-12.583, 3.214, -5.925], [-9.44, 0.006, -5.88], [-9.441, 3.21, -5.928], [-7.864, 2.55, -4.994], [-7.864, 0.584, -4.994], [-4.718, 2.55, -4.994], [-4.718, 0.584, -4.994], [-1.573, 2.55, -4.994], [-1.573, 0.584, -4.994], [-11.009, 2.55, -4.994], [-11.009, 0.584, -4.994], [-4.718, 0.012, -3.178], [-4.718, 3.217, -3.178], [-1.573, 0.012, -3.178], [-1.573, 3.217, -3.178], [-11.009, 0.012, -3.178], [-11.009, 3.217, -3.178], [-7.864, 0.012, -3.178], [-7.864, 3.217, -3.178], [-6.291, 2.55, -2.27], [-6.291, 0.584, -2.27], [-3.145, 2.55, -2.27], [-3.145, 0.584, -2.27], [-12.582, 2.55, -2.27], [-12.582, 0.584, -2.27], [-9.436, 2.55, -2.27], [-9.436, 0.584, -2.27], [-3.145, 0.012, -0.454], [-3.145, 3.217, -0.454], [-12.582, 0.012, -0.454], [-12.582, 3.217, -0.454], [-9.436, 0.012, -0.454], [-9.436, 3.217, -0.454], [-6.291, 0.012, -0.454], [-6.291, 3.217, -0.454], [-4.718, 2.55, 0.454], [-4.718, 0.584, 0.454], [-1.573, 2.55, 0.454], [-1.573, 0.584, 0.454], [-11.009, 2.55, 0.454], [-11.009, 0.584, 0.454], [-7.864, 2.55, 0.454], [-7.864, 0.584, 0.454], [-1.573, 0.012, 2.27], [-1.573, 3.217, 2.27], [-11.009, 0.012, 2.27], [-11.009, 3.217, 2.27], [-7.864, 0.012, 2.27], [-7.864, 3.217, 2.27], [-4.718, 0.012, 2.27], [-4.718, 3.217, 2.27], [-3.145, 2.55, 3.178], [-3.145, 0.584, 3.178], [-12.582, 2.55, 3.178], [-12.582, 0.584, 3.178], [-9.436, 2.55, 3.178], [-9.436, 0.584, 3.178], [-6.291, 2.55, 3.178], [-6.291, 0.584, 3.178], [-12.582, 0.012, 4.994], [-12.582, 3.217, 4.994], [-9.436, 0.012, 4.994], [-9.436, 3.217, 4.994], [-6.291, 0.012, 4.994], [-6.291, 3.217, 4.994], [-3.145, 0.012, 4.994], [-3.145, 3.217, 4.994], [-1.569, 2.553, 5.895], [-1.571, 0.588, 5.903], [-11.012, 2.554, 5.897], [-11.011, 0.588, 5.904], [-7.864, 2.551, 5.89], [-7.867, 0.588, 5.908], [-4.718, 2.551, 5.889], [-4.716, 0.588, 5.907], [-1.568, 5.106, 7.689], [-11.012, 5.107, 7.691], [-4.714, 5.108, 7.705], [-7.867, 5.109, 7.706], [-7.872, 3.216, 7.723], [-4.71, 3.216, 7.722], [-1.552, 3.215, 7.743], [-11.028, 3.216, 7.745], [-3.122, 0.594, 8.615], [-9.459, 0.594, 8.619], [-6.291, 0.582, 8.611], [-0.0, 0.586, 8.61], [-6.29, 2.543, 8.602], [-9.444, 2.556, 8.611], [-3.136, 2.555, 8.608], [0.0, 2.55, 8.681], [-0.001, 5.098, 10.368], [-3.095, 5.131, 10.399], [-9.484, 5.133, 10.405], [-6.289, 5.109, 10.404], [-6.29, 3.212, 10.423], [-3.135, 3.24, 10.44], [-9.442, 3.241, 10.447], [-0.001, 3.2, 10.586], [-4.681, 0.598, 11.26], [-7.897, 0.6, 11.266], [-4.708, 2.6, 11.405], [-7.869, 2.602, 11.412], [-11.08, 0.545, 11.416], [-1.507, 0.545, 11.418], [-10.902, 2.635, 11.841], [-1.686, 2.633, 11.846], [-12.58, 0.245, 13.253], [-6.282, 3.131, 13.348], [-4.375, 0.314, 13.344], [-8.18, 0.314, 13.353], [-4.073, 2.834, 13.988], [-8.48, 2.835, 14.018], [-12.579, 2.865, 14.046], [-10.471, 1.371, 14.577], [-2.102, 1.37, 14.578], [-6.273, 1.399, 14.946], [-10.474, 3.901, 15.415], [-2.107, 3.895, 15.428], [-6.253, 4.026, 15.827], [-12.574, 1.343, 16.333], [-4.091, 1.428, 16.442], [-8.462, 1.413, 16.432], [-12.566, 3.876, 17.169], [-4.153, 3.952, 17.435], [-8.418, 3.933, 17.364], [-10.501, 2.396, 17.739], [-2.05, 2.407, 17.796], [-6.292, 2.365, 17.833], [-10.514, 4.919, 18.676], [-2.006, 4.922, 18.655], [-6.316, 4.938, 18.757], [-12.512, 2.382, 19.51], [-4.155, 2.323, 19.556], [-8.458, 2.384, 19.57], [-12.512, 4.895, 20.442], [-4.161, 4.912, 20.434], [-8.445, 4.887, 20.436], [-10.481, 3.39, 21.006], [-2.007, 3.361, 20.841], [-6.351, 3.389, 20.922], [-10.461, 0.82, 21.894], [-1.912, 0.793, 21.785], [-6.457, 0.824, 21.772]]}, "structure_relaxed_in_r2scan": {"lattice_angstrom": [[0.0, 5.098, 0.0], [-12.582, 0.0, 0.0], [3.571, -1.058, 38.254]], "species": ["Zr", "Zr", "Zr", "Ni", "Ni", "Ni", "Ni", "Ni", "Ni", "Zr", "Ga", "Zr", "Zr", "Zr", "Zr", "N", "N", "N", "Zr", "N", "Al", "N", "Ga", "Ga", "N", "Ga", "N", "Ga", "N", "Al", "N", "N", "N", "Al", "Al", "N", "Al", "N", "N", "N", "Ga", "N", "Ga", "Ga", "Ga", "Al", "N", "Al", "N", "Al", "N", "Al", "N", "Ga", "N", "Ga", "N", "Ga", "N", "Ga", "N", "Al", "N", "Al", "N", "Al", "N", "Al", "N", "Ga", "N", "Ga", "N", "Ga", "N", "Ga", "N", "Al", "N", "Al", "N", "Al", "N", "Al", "N", "Ga", "N", "Ga", "N", "Ga", "N", "Ga", "N", "Al", "N", "Al", "N", "Al", "N", "Al", "N", "Ga", "N", "Ga", "N", "Ga", "N", "Ga", "N", "Al", "N", "Al", "N", "Al", "N", "Al", "N", "Ga", "N", "Ga", "N", "Ga", "N", "Ga", "N", "Al", "Al", "Al", "Al", "N", "N", "N", "N", "N", "N", "N", "N", "Ga", "Ga", "Ga", "Ga", "Al", "Al", "Al", "Al", "N", "N", "N", "N", "N", "N", "Ga", "Ga", "N", "N", "Zr", "Zr", "Zr", "Ga", "Zr", "Zr", "Ni", "Ni", "Ni", "Ni", "Ni", "Ni", "Zr", "Zr", "Zr", "Zr", "Zr", "Zr", "Ni", "Ni", "Ni", "Ni", "Ni", "Ni", "Zr", "Zr", "Zr", "Zr", "Zr", "Zr", "Ni", "Ni", "Ni", "Ni", "Ni", "Ni", "Zr", "Zr", "Zr"], "cartesian_positions_angstrom": [[-7.734, 4.304, -15.881], [-3.542, 4.337, -15.536], [-12.006, 4.348, -15.476], [-7.757, 1.826, -15.346], [-3.566, 1.757, -14.642], [-11.929, 1.726, -14.53], [-1.481, 0.233, -14.064], [-5.38, 0.288, -13.939], [-9.891, 0.18, -14.276], [-9.574, 2.72, -13.586], [-7.649, 0.47, -13.484], [-5.936, 2.87, -13.449], [-1.583, 2.748, -13.322], [-3.319, 0.102, -11.98], [-0.064, 0.108, -11.831], [-3.097, 3.094, -11.56], [-0.105, 3.099, -11.524], [-9.448, 3.056, -11.416], [-9.363, 5.181, -11.466], [-6.246, 3.218, -11.348], [-6.245, 5.123, -11.363], [-1.62, 0.582, -10.482], [-11.104, 2.584, -10.499], [-4.66, 2.558, -10.473], [-4.725, 0.611, -10.411], [-1.618, 2.542, -10.41], [-11.066, 0.624, -10.407], [-7.797, 2.552, -10.443], [-7.725, 0.607, -10.297], [-1.59, 5.11, -8.672], [-1.582, 3.216, -8.629], [-11.028, 3.216, -8.668], [-4.698, 3.214, -8.649], [-4.703, 5.11, -8.626], [-11.036, 5.109, -8.611], [-7.86, 3.207, -8.621], [-7.835, 5.095, -8.538], [-3.137, 0.587, -7.718], [-0.022, 0.587, -7.722], [-9.45, 0.579, -7.709], [-9.448, 2.544, -7.738], [-6.262, 0.581, -7.677], [-0.007, 2.546, -7.723], [-6.273, 2.54, -7.723], [-3.149, 2.544, -7.71], [-6.282, 0.005, -5.881], [-6.288, 3.21, -5.907], [-3.144, 0.011, -5.903], [-3.145, 3.213, -5.903], [-12.588, 0.011, -5.903], [-12.581, 3.212, -5.912], [-9.441, 0.007, -5.892], [-9.44, 3.209, -5.917], [-7.864, 2.55, -4.994], [-7.864, 0.584, -4.994], [-4.718, 2.55, -4.994], [-4.718, 0.584, -4.994], [-1.573, 2.55, -4.994], [-1.573, 0.584, -4.994], [-11.009, 2.55, -4.994], [-11.009, 0.584, -4.994], [-4.718, 0.012, -3.178], [-4.718, 3.217, -3.178], [-1.573, 0.012, -3.178], [-1.573, 3.217, -3.178], [-11.009, 0.012, -3.178], [-11.009, 3.217, -3.178], [-7.864, 0.012, -3.178], [-7.864, 3.217, -3.178], [-6.291, 2.55, -2.27], [-6.291, 0.584, -2.27], [-3.145, 2.55, -2.27], [-3.145, 0.584, -2.27], [-12.582, 2.55, -2.27], [-12.582, 0.584, -2.27], [-9.436, 2.55, -2.27], [-9.436, 0.584, -2.27], [-3.145, 0.012, -0.454], [-3.145, 3.217, -0.454], [-12.582, 0.012, -0.454], [-12.582, 3.217, -0.454], [-9.436, 0.012, -0.454], [-9.436, 3.217, -0.454], [-6.291, 0.012, -0.454], [-6.291, 3.217, -0.454], [-4.718, 2.55, 0.454], [-4.718, 0.584, 0.454], [-1.573, 2.55, 0.454], [-1.573, 0.584, 0.454], [-11.009, 2.55, 0.454], [-11.009, 0.584, 0.454], [-7.864, 2.55, 0.454], [-7.864, 0.584, 0.454], [-1.573, 0.012, 2.27], [-1.573, 3.217, 2.27], [-11.009, 0.012, 2.27], [-11.009, 3.217, 2.27], [-7.864, 0.012, 2.27], [-7.864, 3.217, 2.27], [-4.718, 0.012, 2.27], [-4.718, 3.217, 2.27], [-3.145, 2.55, 3.178], [-3.145, 0.584, 3.178], [-12.582, 2.55, 3.178], [-12.582, 0.584, 3.178], [-9.436, 2.55, 3.178], [-9.436, 0.584, 3.178], [-6.291, 2.55, 3.178], [-6.291, 0.584, 3.178], [-12.582, 0.012, 4.994], [-12.582, 3.217, 4.994], [-9.436, 0.012, 4.994], [-9.436, 3.217, 4.994], [-6.291, 0.012, 4.994], [-6.291, 3.217, 4.994], [-3.145, 0.012, 4.994], [-3.145, 3.217, 4.994], [-1.569, 2.555, 5.909], [-1.572, 0.592, 5.889], [-11.012, 2.555, 5.91], [-11.01, 0.592, 5.89], [-7.864, 2.552, 5.905], [-7.866, 0.59, 5.897], [-4.718, 2.552, 5.904], [-4.716, 0.59, 5.896], [-1.571, 5.114, 7.693], [-11.009, 5.115, 7.695], [-4.715, 5.115, 7.714], [-7.867, 5.115, 7.715], [-7.871, 3.22, 7.718], [-4.71, 3.22, 7.717], [-1.554, 3.222, 7.732], [-11.025, 3.222, 7.734], [-3.125, 0.602, 8.601], [-9.456, 0.602, 8.605], [-6.291, 0.594, 8.6], [-0.0, 0.598, 8.586], [-6.29, 2.552, 8.626], [-9.446, 2.56, 8.631], [-3.135, 2.56, 8.627], [0.0, 2.56, 8.693], [0.0, 5.112, 10.355], [-3.1, 5.142, 10.41], [-9.48, 5.142, 10.415], [-6.289, 5.126, 10.419], [-6.29, 3.231, 10.426], [-3.134, 3.252, 10.43], [-9.443, 3.252, 10.436], [0.001, 3.215, 10.549], [-4.683, 0.616, 11.246], [-7.895, 0.617, 11.251], [-4.699, 2.619, 11.424], [-7.877, 2.621, 11.428], [-11.083, 0.585, 11.37], [-1.5, 0.584, 11.371], [-10.91, 2.651, 11.842], [-1.673, 2.653, 11.841], [-12.583, 0.275, 13.243], [-6.284, 3.143, 13.344], [-4.43, 0.37, 13.351], [-8.126, 0.376, 13.357], [-4.05, 2.869, 13.922], [-8.515, 2.871, 13.936], [-12.582, 2.942, 14.039], [-10.491, 1.394, 14.528], [-2.084, 1.389, 14.521], [-6.274, 1.455, 14.974], [-10.441, 3.936, 15.386], [-2.137, 3.931, 15.397], [-6.259, 4.104, 15.815], [-12.58, 1.334, 16.262], [-4.07, 1.461, 16.408], [-8.481, 1.443, 16.406], [-12.575, 3.852, 17.1], [-4.143, 3.967, 17.392], [-8.43, 3.942, 17.343], [-10.516, 2.388, 17.706], [-2.043, 2.404, 17.778], [-6.294, 2.35, 17.775], [-10.544, 4.904, 18.634], [-1.999, 4.914, 18.62], [-6.305, 4.902, 18.713], [-12.505, 2.356, 19.464], [-4.183, 2.302, 19.478], [-8.464, 2.348, 19.509], [-12.516, 4.878, 20.405], [-4.154, 4.888, 20.358], [-8.456, 4.856, 20.341], [-10.48, 3.387, 20.961], [-2.001, 3.32, 20.795], [-6.364, 3.354, 20.895], [-10.448, 0.79, 21.846], [-1.917, 0.753, 21.715], [-6.5, 0.779, 21.704]]}}], "notes_on_the_results": {"notes": ["in its cell the two crystals have mixed, so the interface isn't abrupt: the barrier there is that of the mixed layer found, and not of the contact's own crystal and face, and the interface energy includes the heat of that reaction, as far as this thin cell and short search let it go", "the search could add or remove atoms at the chemical potentials given, as if from a reservoir, and the interface energy includes what that gained; had the two crystals been their only source, with pure elements left over or the alloy's proportions shifted, the same cells would give 0.39 J/m², or less if those elements reacted in turn"]}, "run_times": ["structure search with the learned potential PET-MAD, 6 runs (188 to 209 atoms): 860 to 1,359 s each on 16 vCPUs (AMD EPYC).", "r²SCAN relaxation in our DFT code (194 atoms): 806 s on 16 vCPUs (AMD EPYC).", "r²SCAN single point in our DFT code (194 atoms): 2,232 s on 16 vCPUs (AMD EPYC)."]}